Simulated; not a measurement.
{"formula": "V2Pd3Pt", "space_group": "Pmm2", "property": "altermagnetism and spin splitting", "method": {"name": "r²SCAN", "program": "dft", "known_error": "Its classing of a given order agreed with a second analysis for all 137 antiferromagnets in our tests, so it is as sure as the calculated order and structure."}, "notes": ["In the calculated order, spins are opposed in all of the V1–V1 pairs at 2.74 Å and in all of the V2–V2 pairs at 2.74 Å. An element's sites are numbered as they come in the structure. The real crystal's pattern can be another.", "The values leave out spin–orbit coupling.", "The remaining notes are on the crystal's structure and ground state.", "r²SCAN can give a metal moments that are too large, or that the real one lacks, and can choose the wrong order."], "caution": "The crystal's structure or ground state is in some doubt; see the notes after the results.", "structure": {"cell": {"a": 2.739, "b": 3.812, "c": 8.297}, "sites": [["V", "1a", 0, 0, 0], ["V", "1d", 0.5, 0.5, 0.4977], ["Pd", "1a", 0, 0, 0.3369], ["Pd", "1a", 0, 0, 0.661], ["Pd", "1d", 0.5, 0.5, 0.8314], ["Pt", "1d", 0.5, 0.5, 0.1592]], "relaxed_in": "r²SCAN", "starting_structure": "a calculated one from the Open Quantum Materials Database"}, "values": {"is_altermagnet": false, "largest_spin_moment_within_a_sphere_μB": 1.48}, "ground_state": {"method": "r²SCAN", "program": "dft", "energy_above_hull_meV_per_atom": 11, "magnetic_order": "antiferromagnetic"}, "notes_on_the_results": {"notes": ["It isn't an altermagnet, since a translation takes one spin's atoms to the other's, which makes the two spins' bands the same at every k-point. None of the orders that were searched is one.", "The remaining notes are on the crystal's structure and ground state.", "In its magnetic order, a distortion strains the crystal by up to 0.2%, which is averaged out in the structure that is given."]}}